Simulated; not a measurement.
{"material": "amorphous Ge₂₈As₂₇Te₂₆S₁₉", "family": "infrared chalcogenide glasses", "design": {"base": "Ge", "second": "As", "second_percent": 27, "third": "S", "third_percent": 19, "fourth": "Te", "fourth_percent": 26}, "nominal_atomic_percent": {"As": 27.0, "Ge": 28.0, "S": 19.0, "Te": 26.0}, "method": "One cell of this glass, which learned potentials quenched from the melt and DFT then relaxed. One cell's values scatter about the glass's. The melts were cooled under a load, which was chosen to bring six trial glasses near their measured densities. So fast a quench leaves more disorder than a real glass has, and the composition may really crystallise or unmix. VASP then calculated the cells in r²SCAN+rVV10 at one k-point, without spin. A cell counts as relaxed if no force is over 0.15 eV/Å. A learned potential proposes how the ions follow a strain or a field, and directions in which it slides are pinned. That can leave one cell's modulus a fifth too high. The moduli are Voigt's averages, an upper bound. Neighbours are counted within 0.4 Å of the sum of their covalent radii but not across four-membered rings, and their means are over the atoms. The mean bond length averages each kind of bond's median. The formation energy is from the elements' crystals and molecules, whose runs had their own cutoff and k-meshes, with no correction. The electrons' responses are plain r²SCAN's. The spectrum is of independent electrons on a finer mesh, with the empty bands raised by HSE06's shift. Tauc's line is fitted where α is 100,000 to 400,000 per cm. The index is at 1550 nm, from that spectrum alone. The index leaves out the defects' absorption, below the Tauc gap or under 0.25 eV in r²SCAN. A nearly gapless cell's index can be a fifth from the others'.", "check_against_measurements": {"summary": "Against measurements on chalcogenide films and glasses, this method's mean error, and its root-mean-square error in a change, were: density 3% low and 4% (32 cases, and 1 with no value); Young's modulus 14% low and 20% (32 cases); index 7% high and 11% (18 cases); dielectric constant κ 4% high and 24% (8 cases, and 2 with no value); Tauc gap 22% low and 29% (27 cases). Over amorphous materials of all sorts, they were 1% high and 2% for 50 bond lengths, and 1% high and 13% for 53 coordination numbers. Between like materials the Tauc gap did no better than predicting no change. There were too few cases to judge dielectric constant κ. No formation energy or thermal conductivity was compared.", "properties": {"density": {"bar": "met", "least_change_taken_as_resolved": "10%"}, "Young's modulus": {"bar": "missed, with an error in a change of 20%, against a bar of 13% and 44% for predicting no change", "least_change_taken_as_resolved": "22%"}, "refractive index": {"bar": "missed, with an error in a change of 11%, against a bar of 3.5% and 22% for predicting no change", "least_change_taken_as_resolved": "13%"}, "mean bond length": {"bar": "missed, with an error in a change of 2.7% among films, against a bar of 2% and 22% for predicting no change", "least_change_taken_as_resolved": "4%"}, "mean coordination number": {"bar": "missed, with an error in a change of 13% (15% among films), against a bar of 10% and 69% for predicting no change", "least_change_taken_as_resolved": "17%"}}, "failed": {"Tauc gap, between like materials": "an error in a change of 29%, against a bar of 9% and 24% for predicting no change"}}, "atoms_in_the_cell": {"As": 28, "Ge": 29, "S": 20, "Te": 27}, "density_g_per_cm3": 4.529, "youngs_modulus_gpa": 22.517, "mean_coordination": 2.846, "mean_bond_length_angstrom": 2.474, "formation_energy_ev_per_atom": -0.024, "static_dielectric_constant": 15.949, "refractive_index": 3.45, "tauc_gap_ev": 0.732, "bulk_modulus_gpa": 18.534, "shear_modulus_gpa": 8.677, "electronic_dielectric_constant": 10.387, "hse06_gap_between_levels_at_gamma_ev": 0.929, "failures": [], "structure_from_the_learned_potential": {"cubic_cell_side_angstrom": 14.49, "positions_angstrom": {"As": [[7.237, 6.664, 6.157], [12.684, 9.534, 0.677], [8.901, 4.335, 8.134], [13.498, 1.268, 0.016], [6.61, 3.043, 10.498], [7.973, 2.127, 8.655], [7.506, 9.978, 1.235], [3.353, 11.634, 11.112], [7.149, 1.635, 12.447], [9.536, 1.002, 12.232], [12.69, 1.24, 10.717], [10.741, 7.099, 8.65], [10.334, 4.867, 11.437], [12.839, 2.786, 12.652], [4.877, 0.362, 8.407], [8.544, 7.582, 4.157], [10.443, 3.115, 13.191], [5.465, 11.109, 2.351], [12.755, 4.53, 8.717], [0.424, 10.676, 13.0], [4.77, 10.827, 9.243], [14.07, 2.44, 9.063], [7.014, 7.711, 2.067], [13.111, 13.714, 13.21], [3.968, 4.448, 12.154], [10.72, 3.387, 9.521], [0.203, 14.487, 11.483], [3.639, 11.202, 0.577]], "Ge": [[9.326, 10.501, 2.91], [1.832, 9.489, 14.468], [4.849, 10.974, 12.931], [8.165, 10.571, 10.148], [1.166, 4.219, 5.549], [8.415, 7.768, 8.126], [4.845, 9.633, 5.696], [7.879, 5.041, 11.384], [8.472, 6.51, 0.396], [11.865, 7.507, 14.034], [12.908, 1.294, 7.141], [3.024, 4.568, 14.386], [1.821, 1.823, 5.598], [2.679, 10.142, 6.721], [3.418, 7.797, 13.605], [4.481, 12.632, 7.48], [12.237, 3.596, 6.484], [12.284, 12.541, 8.534], [11.924, 8.834, 10.015], [6.511, 13.942, 11.532], [13.269, 9.442, 6.916], [0.131, 12.43, 0.123], [8.205, 2.064, 3.183], [3.947, 3.289, 3.05], [3.739, 3.841, 8.58], [9.365, 0.1, 0.057], [6.166, 1.916, 6.978], [0.35, 4.638, 12.099], [11.409, 13.03, 1.909]], "S": [[12.346, 11.461, 6.583], [13.912, 9.161, 9.02], [2.417, 12.355, 6.642], [3.395, 1.342, 4.09], [5.398, 8.808, 13.226], [10.295, 12.488, 0.05], [9.705, 7.779, 13.494], [11.231, 14.406, 7.797], [13.482, 12.286, 2.167], [3.565, 2.668, 0.906], [8.429, 9.729, 4.807], [8.315, 9.979, 7.936], [10.078, 12.531, 3.612], [2.927, 9.516, 8.855], [4.971, 3.741, 6.569], [0.82, 4.916, 14.354], [3.976, 6.407, 0.786], [7.13, 5.233, 13.536], [13.524, 4.345, 4.81], [5.334, 7.729, 6.75]], "Te": [[11.304, 8.798, 2.808], [7.205, 0.241, 1.436], [4.213, 9.024, 3.281], [6.977, 7.216, 10.25], [1.666, 5.393, 7.768], [14.315, 0.186, 5.249], [7.166, 12.073, 13.235], [0.808, 9.021, 5.389], [7.343, 0.522, 5.182], [12.367, 5.332, 0.946], [11.61, 7.568, 6.252], [0.306, 8.43, 1.757], [2.724, 6.625, 11.372], [2.436, 5.342, 3.611], [2.388, 13.406, 1.093], [9.827, 4.879, 1.936], [0.191, 12.761, 9.514], [6.168, 11.886, 5.658], [6.438, 4.095, 3.239], [11.31, 1.239, 1.633], [3.928, 14.09, 11.726], [2.172, 2.643, 11.656], [2.507, 1.381, 8.119], [13.218, 7.426, 11.815], [7.571, 13.145, 9.306], [10.932, 11.251, 10.515], [9.811, 4.129, 5.698]]}}, "structure_relaxed_by_dft": {"cubic_cell_side_angstrom": 14.486, "positions_angstrom": {"As": [[7.326, 6.678, 6.185], [12.649, 9.501, 0.506], [8.944, 4.413, 8.11], [13.485, 1.216, 14.46], [6.578, 3.124, 10.522], [7.979, 2.227, 8.678], [7.375, 9.988, 1.218], [3.326, 11.82, 11.089], [7.173, 1.759, 12.501], [9.545, 1.08, 12.237], [12.732, 1.191, 10.661], [10.736, 7.144, 8.721], [10.326, 4.92, 11.376], [12.848, 2.754, 12.618], [4.9, 0.392, 8.436], [8.558, 7.538, 4.108], [10.475, 3.202, 13.186], [5.375, 11.16, 2.371], [12.785, 4.5, 8.679], [0.397, 10.639, 12.935], [4.833, 10.946, 9.286], [14.114, 2.426, 9.005], [6.955, 7.722, 2.063], [13.03, 13.666, 13.168], [3.895, 4.297, 12.152], [10.712, 3.357, 9.482], [0.196, 14.393, 11.464], [3.529, 11.14, 0.606]], "Ge": [[9.234, 10.525, 2.849], [1.765, 9.408, 14.399], [4.736, 11.056, 12.947], [8.154, 10.657, 10.185], [1.19, 4.142, 5.502], [8.456, 7.871, 8.119], [4.936, 9.639, 5.726], [7.857, 5.105, 11.351], [8.38, 6.596, 0.306], [11.87, 7.404, 13.94], [12.957, 1.264, 7.069], [3.132, 4.489, 14.457], [1.9, 1.765, 5.575], [2.741, 10.146, 6.741], [3.431, 7.793, 13.594], [4.546, 12.684, 7.441], [12.249, 3.555, 6.433], [12.258, 12.53, 8.502], [11.949, 8.848, 10.153], [6.484, 14.052, 11.606], [13.299, 9.396, 6.962], [0.056, 12.367, 0.081], [8.256, 1.961, 3.172], [4.095, 3.251, 3.098], [3.707, 3.863, 8.589], [9.356, 0.154, 0.062], [6.173, 1.97, 7.018], [0.268, 4.703, 12.576], [11.362, 13.02, 1.915]], "S": [[12.316, 11.395, 6.583], [13.92, 9.142, 9.071], [2.489, 12.382, 6.603], [3.534, 1.29, 4.118], [5.34, 8.878, 13.085], [10.274, 12.513, 0.029], [9.711, 7.706, 13.341], [11.254, 14.42, 7.754], [13.418, 12.234, 2.147], [3.911, 2.636, 0.935], [8.529, 9.674, 4.795], [8.227, 10.07, 7.951], [10.008, 12.536, 3.614], [3.006, 9.595, 8.902], [4.938, 3.782, 6.587], [0.915, 4.623, 0.275], [4.078, 6.389, 0.741], [6.991, 5.361, 13.44], [13.555, 4.284, 4.74], [5.352, 7.641, 6.669]], "Te": [[11.17, 8.802, 2.618], [7.156, 0.242, 1.418], [4.178, 9.054, 3.311], [6.888, 7.2, 10.139], [1.577, 5.346, 7.725], [14.378, 0.134, 5.183], [7.08, 12.118, 13.262], [0.84, 9.087, 5.369], [7.547, 0.538, 5.353], [12.283, 5.381, 1.078], [11.68, 7.468, 6.321], [0.204, 8.314, 1.647], [2.658, 6.507, 11.46], [2.525, 5.275, 3.617], [2.271, 13.321, 1.136], [9.651, 4.839, 1.792], [0.189, 12.751, 9.435], [6.256, 11.924, 5.609], [6.568, 4.064, 3.363], [11.281, 1.233, 1.673], [3.893, 14.272, 11.813], [1.879, 2.745, 11.618], [2.503, 1.376, 8.139], [13.276, 7.036, 11.752], [7.594, 13.239, 9.392], [10.936, 11.371, 10.507], [9.828, 4.065, 5.664]]}}, "run_times": ["melt and quench on a learned NEP in LAMMPS, and an anneal on PET-MAD-S 1.6, 6 runs (96 to 104 atoms): 1,545 to 1,751 s each on 4 vCPUs (AMD EPYC).", "r²SCAN+rVV10 relaxation in VASP, 6 runs (96 to 104 atoms): 631 to 1,416 s each on 16 vCPUs (AMD EPYC).", "r²SCAN response to a field in VASP, 4 runs (96 to 104 atoms): 2,117 to 4,062 s each on 16 vCPUs (AMD EPYC).", "r²SCAN+rVV10 force constants in VASP, 3 runs (96 to 104 atoms): 478 to 1,087 s each on 16 vCPUs (AMD EPYC, Intel Xeon).", "r²SCAN+rVV10 elastic constants in VASP, 6 runs (96 to 104 atoms): 954 to 1,570 s each on 16 vCPUs (AMD EPYC, Intel Xeon).", "HSE06 levels in VASP, 4 runs (96 to 104 atoms): 180 to 207 s each on 16 vCPUs (AMD EPYC).", "r²SCAN optical spectrum in VASP, 4 runs (96 to 104 atoms): 311 to 673 s each on 16 vCPUs (AMD EPYC, Intel Xeon)."]}